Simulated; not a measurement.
{"formula": "Sr2Cu4GeSb3", "space_group": "P-4m2", "property": "plasma frequency and Fermi velocity", "method": {"name": "r²SCAN", "program": "The DFT code and BoltzTraP2 26.3.1", "known_error": "In our tests on 28 metals, its plasma frequencies missed the measured ones by 13% in the median and were mostly too high, most of all in the magnets Fe and FeSn, at 1.7 and 2.6 times the measured."}, "notes": ["BoltzTraP2 interpolated the bands from 1560 irreducible k-points. The sums over the Fermi surface are at 300 K, without spin–orbit coupling. The plasma frequency is Drude's, unscreened. All electrons are taken to have one mean free path λ, which isn't calculated. Correlations that make electrons heavier are left out."], "values": {"plasma_frequency_eV": 3.0, "rms_fermi_velocity_1e5_m_per_s": 5.18, "resistivity_times_mean_free_path_1e-16_ohm_m2": 30.4, "lowest_plasma_frequency_eV": 2.72, "highest_plasma_frequency_eV": 3.13, "resistivity_times_mean_free_path_along_best_axis_1e-16_ohm_m2": 28.0, "resistivity_times_mean_free_path_along_worst_axis_1e-16_ohm_m2": 36.8}, "structure": {"cell": {"a": 4.442, "c": 10.82}, "sites": [["Sr", "2g", 0, 0.5, 0.2473], ["Cu", "1a", 0, 0, 0], ["Cu", "1b", 0.5, 0.5, 0], ["Cu", "2g", 0, 0.5, 0.6276], ["Ge", "1c", 0.5, 0.5, 0.5], ["Sb", "1d", 0, 0, 0.5], ["Sb", "2g", 0, 0.5, 0.8674]], "relaxed_in": "r²SCAN", "starting_structure": "a calculated one from the Alexandria database"}, "ground_state": {"method": "r²SCAN", "program": "dft", "energy_above_hull_meV_per_atom": 17, "magnetic_order": "none"}, "notes_on_the_results": {"notes": ["The plasma frequency is 3.13 eV in the ab plane and 2.72 along c, with a root mean square of 3.00. On their own k-mesh, these sums have 0.27 states per eV and atom at the Fermi level.", "The resistivity times λ is 28.0 × 10⁻¹⁶ Ω m² in the ab plane and 36.8 along c, with a harmonic mean of 30.4."]}, "run_times": {"this_property": ["r²SCAN single point with band energies (10 atoms, 200 k-points, bands at 50 k-points): 17 s on 4 vCPUs (AMD EPYC).", "r²SCAN single point with band energies, 9 runs (10 atoms, 200 k-points): from 15 s (bands at 105 k-points) to 46 s (bands at 637 k-points) on 16 vCPUs (AMD EPYC), summing to 4.9 min.", "BoltzTraP2, band interpolation and Boltzmann transport, 5 runs (10 atoms, 6 bands): from 4 s (105 irreducible k-points) to 18 s (1,560 irreducible k-points) on 4 vCPUs (AMD EPYC), summing to 41 s.", "Together these used 82 vCPU-minutes."]}}